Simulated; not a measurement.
{"material": "amorphous InGaZnO₄", "defect": "Si in place of Ga", "method": "These results are calculated by density functional theory, in the hybrid HSE06 unless a key names another functional. The film is modelled by 6 periodic cells, with no surface, which were chosen from 8 for a low energy and a wide gap. First the learned potential PET-MAD-S 1.6 quenched them from the melt at about 60 K/ps, with springs to keep hot anions from pairing. r²SCAN then aged each by keeping whichever of over 100 local disturbances lowered it, and r²SCAN+rVV10 relaxed it to zero stress. Plain r²SCAN then relaxed its atoms once more. Each site is a random Ga atom of a cell. The film only relaxes about the defect, and isn't melted or annealed with it, so an impurity that was there during growth may be bonded otherwise. Our plane-wave PAW DFT code relaxed each charge at fixed volume and spin, first in r²SCAN (500 eV) from distorted starts and from the neighbouring charges' structures, and then in HSE06 (450 eV) from the best of those, at the k-point (¼, ¼, ¼), with Γ too for the band edges. Spin–orbit coupling and zero-point motion are left out. Charged cells have Kumagai and Oba's correction, and vertical levels that of Gake et al., both in our own code, with the film's dielectric constants from perturbation theory in r²SCAN, at Γ in one to three of its cells.", "known_error": "In our tests, mostly on vacancies, H and main-group guests in oxides and nitrides, a site's thermodynamic level in HSE06 moved by 0.05 eV in VASP at the same structures (root mean square), by 0.2 in a cell four times as large, and by 0.2 with 60% more starts, which moved a mean of six sites by 0.1. Most hardly moved, and a few by 1 eV or more. Those starts moved HSE06's vertical levels by 0.4 eV, and formation energies in both HSE06 and r²SCAN by 0.2, apart from two sites in Si₃N₄. Where we compared them, HSE06's gaps of such cells lay from about 1.5 eV under measured ones (SiO₂ and AlN) to about 1 over (Nb₂O₅), so whether a level near an edge is in a real film's gap isn't settled.", "check_against_measurements": "In HSE06, eleven vertical levels in amorphous oxides were 0.9 eV from measured absorption, photoemission and detrapping energies (root mean square), which misses our bar of 0.6, though an absorption also has the attraction that these leave out. The error in a change was 1.2 eV, against 2.1 for predicting none. HSE06's thermodynamic levels in two silicate glasses failed against redox potentials in melts: under 80% of pairs were in order, and changes were worse than predicting none. A melt compensates each charge and these cells don't, and the errors follow the defect's charge, by about 1 eV for each unit.", "definitions": "A level is the Fermi level at which two relaxed charges are equal in energy, whatever barrier lies between them. A vertical level keeps the atoms of its first charge, and has no attraction between electron and hole. Each method's edges are its own highest filled and lowest empty levels of the same cell with nothing added. They can be tail states, and they and the film's own traps can lie on the miscoordinated atoms that a fast quench leaves. U is the level at which a charge gains an electron less that at which it loses one. It is given only at sites where every carrier is on or beside the defect, and the spin on the Si changes in both steps with no bond between anions made or broken, so its mean needn't be the difference of the mean levels. A carrier counts as spread if under about half of it lies in a sphere of 15 atoms' volume. So small a cell can't hold a shallow, hydrogen-like state. A state with no unpaired electron is spin-restricted. Each method has its own state of each charge, which is the lowest that it found, except that one with a spread carrier has to be 0.7 eV lower to count, and one with a carrier trapped elsewhere 0.5 eV. Charges that weren't tried can be lower, as the film itself can trap further carriers. A bond is any contact within 0.45 Å of the covalent radii's sum that no third atom bridges at over 80°. Formation energies have the Fermi level at the method's own valence edge, and exchange atoms with Si and α-Ga. They leave out what the glass itself gained, where undoing the defect shows a gain. If the Si held all the change, its formal valence would be the charge plus 3. An atom's spin or share is that in its Voronoi cell.", "charges_tried": ["+1", "0", "−1"], "site": "2 of 6", "place_angstrom": [6.29, 9.72, 11.12], "bonds_of_the_Ga_that_was_there_in_r2scan": "O at 1.81, O at 1.84, O at 1.84, O at 1.86 Å", "the_host_cells_atoms_by_number_of_bonds_in_r2scan": {"Ga": {"4": 6, "5": 8, "6": 1}, "In": {"5": 10, "6": 5}, "O": {"3": 24, "4": 36}, "Zn": {"4": 9, "5": 6}}, "structure_before_relaxing_made_from_the_r2scan_host": {"lattice_angstrom": [[10.762, 0.066, 0.097], [0.063, 10.805, 0.177], [0.095, 0.18, 10.939]], "positions_angstrom": {"Ga1": [2.59, 1.94, 9.95], "Ga2": [9.46, 5.18, 1.3], "Ga3": [8.39, 5.13, 3.94], "Ga4": [1.26, 4.55, 8.1], "Ga5": [4.01, 0.73, 1.12], "Ga6": [6.74, 2.55, 2.58], "Ga7": [10.68, 6.8, 5.81], "Ga8": [8.2, 8.57, 4.91], "Ga9": [0.87, 7.82, 10.65], "Ga10": [3.27, 10.95, 4.59], "Ga11": [10.82, 9.31, 8.26], "Ga12": [5.03, 8.96, 6.16], "Ga13": [10.84, 10.17, 5.41], "Ga14": [7.65, 3.0, 7.92], "In15": [9.28, 6.02, 9.02], "In16": [0.11, 2.49, 3.29], "In17": [4.53, 4.32, 8.61], "In18": [1.58, 4.73, 0.12], "In19": [3.79, 6.86, 1.08], "In20": [5.02, 1.25, 7.4], "In21": [2.47, 7.81, 7.76], "In22": [6.45, 4.66, 0.59], "In23": [7.12, 6.26, 6.6], "In24": [5.58, 7.35, 9.18], "In25": [9.94, 1.98, 0.24], "In26": [10.5, 1.49, 8.12], "In27": [7.66, 9.73, 8.04], "In28": [9.11, 10.71, 2.88], "In29": [1.54, -0.77, 1.87], "O30": [0.79, 1.58, 9.8], "O31": [6.65, 2.2, 6.33], "O32": [8.01, 4.81, 7.81], "O33": [10.56, 5.55, 7.14], "O34": [3.7, 5.92, 4.23], "O35": [1.93, 3.27, 3.97], "O36": [2.5, 5.78, 7.56], "O37": [8.74, 2.41, 9.47], "O38": [5.19, 3.3, 3.35], "O39": [0.21, 6.23, 1.0], "O40": [3.24, 0.99, 2.78], "O41": [0.17, 4.73, 9.59], "O42": [0.91, 6.65, 4.17], "O43": [9.47, 10.35, 9.03], "O44": [1.7, 10.01, 4.28], "O45": [2.45, 6.85, 10.43], "O46": [6.78, 5.02, 4.88], "O47": [5.78, 6.3, 1.88], "O48": [5.98, 2.78, 8.81], "O49": [10.55, 3.63, 1.44], "O50": [3.52, 1.16, 5.84], "O51": [9.92, 0.97, 4.46], "O52": [4.34, 8.73, 8.19], "O53": [4.11, 3.74, 6.53], "O54": [4.89, 8.53, 10.82], "O55": [5.25, 6.01, 7.52], "O56": [10.02, 9.07, 4.0], "O57": [6.51, 7.97, 5.59], "O58": [0.98, 3.03, 7.03], "O59": [4.65, 9.75, 4.46], "O60": [8.87, 6.41, 2.65], "O61": [7.66, 8.47, 0.38], "O62": [3.41, 2.37, 0.53], "O63": [7.3, 1.08, 3.52], "O64": [8.87, 6.82, 5.34], "O65": [8.54, 0.46, 0.73], "O66": [9.07, 2.29, 6.86], "O67": [7.85, 4.05, 2.41], "O68": [2.81, 10.54, 0.41], "O69": [7.53, 7.61, 8.38], "O70": [5.66, 10.69, 1.51], "O71": [9.84, 4.11, 4.41], "O72": [6.04, 10.35, 6.89], "O73": [6.3, 2.59, 0.79], "O74": [10.92, 0.94, 1.97], "O75": [0.5, 8.24, 6.59], "O76": [1.64, 9.1, 9.21], "O77": [10.29, 7.79, 9.43], "O78": [2.63, 3.78, 9.35], "O79": [3.59, 0.92, 8.82], "O80": [8.37, 5.52, 10.86], "O81": [0.57, 10.71, 7.01], "O82": [2.87, 4.91, 1.76], "O83": [3.44, 7.96, 5.93], "O84": [5.09, 5.59, 10.27], "O85": [6.61, 10.75, 9.64], "O86": [8.71, 9.92, 6.14], "O87": [10.83, 8.96, 1.07], "O88": [7.55, 9.1, 3.23], "O89": [2.63, 8.15, 2.28], "Zn90": [9.31, 9.74, 10.92], "Zn91": [3.38, 3.04, 2.48], "Zn92": [2.5, 2.79, 5.85], "Zn93": [7.36, 7.53, 2.01], "Zn94": [2.01, 5.19, 3.55], "Zn95": [7.1, 1.61, 10.35], "Zn96": [2.75, 7.88, 4.16], "Zn97": [6.07, 10.35, 3.41], "Zn98": [5.56, 3.35, 5.28], "Zn99": [5.35, 5.39, 3.52], "Zn100": [10.04, 3.86, 6.28], "Zn101": [10.63, 7.55, 2.73], "Zn102": [8.13, 1.13, 5.47], "Zn103": [3.49, 9.87, 9.66], "Zn104": [3.84, 5.79, 6.11], "Si105": [6.29, 9.72, 11.12]}}, "gap_in_hse06_ev": 2.61, "gap_in_r2scan_ev": 1.39, "levels": [{"charges": "+1/0", "above_valence_edge_in_hse06_ev": null, "below_conduction_edge_in_hse06_ev": null, "notes_on_hse06": ["Here there is no value, as a carrier is spread over the cell at charge 0."]}, {"charges": "0/−1", "above_valence_edge_in_hse06_ev": null, "below_conduction_edge_in_hse06_ev": null, "notes_on_hse06": ["Here there is no value, as a carrier is spread over the cell at charge 0 and −1."]}], "states_in_hse06": [{"charge": "+1", "unpaired_electrons": 0, "lowest_of_the_charges_tried_at_fermi_levels": "throughout the gap", "formation_energy_in_r2scan_ev": -4.72, "correction_included_in_hse06_ev": 0.07, "bonds_of_the_added_Si": "O at 1.62, O at 1.63, O at 1.63, O at 1.65 Å", "unpaired_electrons_tried_in_either_method": [0], "starts": {"HSE06": 1, "r²SCAN": 6}, "largest_force_ev_per_angstrom": 0.027, "relaxed_positions_of_atoms_that_moved_over_0.15_angstrom": {"Ga1": [2.57, 2.09, 9.84], "Ga12": [5.08, 8.99, 5.99], "O32": [7.88, 4.81, 7.91], "O36": [2.33, 5.86, 7.38], "O40": [3.6, 1.09, 2.76], "O44": [1.74, 10.13, 4.18], "O52": [4.15, 8.69, 8.44], "O54": [5.15, 8.52, 10.95], "O61": [7.56, 8.68, 0.51], "O68": [2.86, 10.38, 0.48], "O70": [5.69, 10.56, 1.32], "O72": [5.87, 10.27, 7.04], "O83": [3.46, 8.12, 5.94], "O85": [6.58, 10.58, 9.8], "Zn97": [6.13, 10.4, 3.28], "Zn103": [3.27, 9.97, 9.59]}}, {"charge": "0", "unpaired_electrons": 1, "carriers": "some spread over the cell", "bonds_of_the_added_Si": "O at 1.62, O at 1.62, O at 1.63, O at 1.65 Å", "atoms_with_most_spin": [{"atom": "In16", "spin": 0.03, "from_the_added_atom_angstrom": 7.0, "bonds": "O at 2.08, O at 2.13, O at 2.14, O at 2.15, O at 2.21 Å"}], "unpaired_electrons_tried_in_either_method": [1], "starts": {"HSE06": 2, "r²SCAN": 12}, "largest_force_ev_per_angstrom": 0.026, "relaxed_positions_of_atoms_that_moved_over_0.15_angstrom": {"Ga1": [2.57, 2.09, 9.84], "Ga12": [5.07, 8.98, 6.0], "O32": [7.87, 4.8, 7.91], "O36": [2.32, 5.86, 7.38], "O40": [3.62, 1.09, 2.76], "O44": [1.75, 10.12, 4.19], "O52": [4.16, 8.68, 8.44], "O54": [5.15, 8.52, 10.95], "O61": [7.56, 8.68, 0.5], "O68": [2.87, 10.38, 0.48], "O70": [5.7, 10.55, 1.32], "O72": [5.87, 10.26, 7.04], "O83": [3.45, 8.12, 5.94], "O85": [6.58, 10.58, 9.8], "Zn103": [3.27, 9.97, 9.59]}}, {"charge": "−1", "unpaired_electrons": 0, "carriers": "some spread over the cell", "bonds_of_the_added_Si": "O at 1.62, O at 1.63, O at 1.63, O at 1.63 Å", "unpaired_electrons_tried_in_either_method": [0, 2], "starts": {"HSE06": 1, "r²SCAN": 19}, "largest_force_ev_per_angstrom": 0.021, "relaxed_positions_of_atoms_that_moved_over_0.15_angstrom": {"Ga2": [9.58, 5.25, 1.16], "Ga3": [8.29, 4.9, 3.75], "Ga5": [4.28, 0.93, 0.98], "Ga6": [6.56, 2.38, 2.63], "In20": [4.94, 1.35, 7.28], "In29": [1.69, -0.68, 1.74], "O40": [3.5, 0.95, 2.68], "O52": [4.3, 8.64, 8.32], "O54": [5.17, 8.45, 10.87], "O60": [8.87, 6.26, 2.61], "O61": [7.6, 8.6, 0.5], "O62": [3.21, 2.44, 0.55], "O67": [7.7, 3.8, 2.29], "O68": [3.03, 10.65, 0.32], "O70": [5.67, 10.34, 1.41], "O72": [5.92, 10.35, 7.07], "O73": [5.92, 2.21, 0.88], "O79": [3.5, 1.02, 8.7], "O85": [6.58, 10.53, 9.86], "Zn97": [6.09, 10.16, 3.34], "Zn103": [3.45, 9.98, 9.51]}}]}